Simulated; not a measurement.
{"formula": "FeCr4F12", "space_group": "Immm", "property": "magnetic ground state among collinear orders", "method": {"name": "r²SCAN+U (U = 2.5 eV on Fe and 1 eV on Cr)", "program": "dft", "known_error": "On oxides and halides with a U in our tests, it told rightly whether a magnet has a net moment or is an antiferromagnet in 158 of 184, missed measured ordered moments by 0.3 μB on average, and gave an order to 10 of 11 that really have none. Its competing phases and elements may have used one too. Put on one zero, their energies agreed within 0.13 meV per atom in nine of ten, but about one magnetic run in fifty ended in another state."}, "notes": ["The moments are spins alone, and a site's is that within a sphere whose radius is about 0.4 of its atom's shortest bond.", "A label such as F3 counts that element's sites, in the structure's order."], "caution": "Some of these results are doubtful; see the notes after them.", "values": {"magnetic_order": "antiferromagnetic", "kind_of_order_is_decided_in_this_method": false, "net_moment_μB_per_formula_unit": 0.0, "site_moments_μB": {"Fe": [3.59, -3.59], "Cr": [2.79, -2.79], "F3": 0.0}, "list_of_orders": [{"order": "the ground state's order (spins opposed in half of the Cr–Fe pairs at 3.31 Å, all of the Cr–Cr pairs at 3.67 Å, none at 3.86 Å and none at 3.95 Å)", "energy_meV_per_magnetic_atom": -3.5}, {"order": "Cr opposed to Fe (spins opposed in all of the Cr–Fe pairs at 3.31 Å, none of the Cr–Cr pairs at 3.67 Å, none at 3.86 Å and none at 3.95 Å)", "energy_meV_per_magnetic_atom": -3.5}, {"order": "parallel spins", "energy_meV_per_magnetic_atom": 0}, {"order": "spins opposed in half of the Cr–Fe pairs at 3.31 Å, all of the Cr–Cr pairs at 3.67 Å, all at 3.86 Å and all at 3.95 Å", "energy_meV_per_magnetic_atom": 113}]}, "structure": {"cell": {"a": 7.339, "b": 7.767, "c": 7.851}, "sites": [["Fe", "2a", 0, 0, 0], ["Cr", "8k", 0.25, 0.25, 0.25], ["F", "8l", 0, 0.3047, 0.3002], ["F", "8m", 0.1803, 0, 0.238], ["F", "8n", 0.1816, 0.2247, 0]], "relaxed_in": "r²SCAN+U (U = 2.5 eV on Fe and 1 eV on Cr)", "starting_structure": "a calculated one from the Alexandria database"}, "ground_state": {"method": "r²SCAN+U", "program": "dft", "energy_above_hull_meV_per_atom": 96}, "notes_on_the_results": {"notes": ["By their coarse meshes of k-points, the list's energies can be several meV off.", "The lowest calculated mixture of competing phases rests on the fitted energy of Fe, with which that metal's compounds are usually off by 0.1 eV for each of its atoms, and seldom by over 0.3. Alloys and other metal-rich compounds of Fe are left out in r²SCAN+U, and one of them might lower the mixture.", "The magnetic order is undecided, since the lowest states are too close to rank with confidence. One of them has a net moment of 10.0 μB per formula unit, and the values are for another. Spins are opposed in half of the Cr–Fe pairs at 3.32 Å and in all of the Cr–Cr pairs at 3.67 Å. The spins form (100) layers 1.8 Å apart, two up and two down. The pairs that F bridges at over 140° are Cr–F–Cr at 3.67 Å (145°), all opposed; and Cr–F–Cr at 3.88 Å (150°) and 3.93 Å (149°), all parallel.", "This is the lowest state found from 13 collinear starts. The list's distances and energies, per Fe or Cr atom, are from rougher runs with fewer k-points, on the structure relaxed from parallel spins. With the two compared states relaxed and with the full k-points, this state lies 4.8 meV per Fe or Cr atom below parallel spins. The list leaves out further states, from +8.8 up.", "The electrons with a U may settle in several states, and this is the lowest that a search found in this cell.", "The ground state's Fermi level lies about 0.6 eV above a gap of about 1.6 eV, with 4 electrons between them for every 34 atoms.", "The crystal comes out as a metal with its U, which suits insulators: a U favours moments, and an order of charges or orbitals that would open a gap can be missed."]}}